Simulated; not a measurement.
{"formula": "PtTe5", "space_group": "Cmmm", "property": "relaxed structure and formation energy", "method": {"name": "r²SCAN+rVV10", "program": "our DFT code", "known_error": "On layered crystals in our tests, it missed measured formation enthalpies by 0.08 eV per atom and volumes by 1.9% on average. Its competing phases and elements may have used any of our builds. Put on one zero, their energies agreed within 0.13 meV per atom in nine of ten, but about one magnetic run in fifty ended in another state."}, "notes": ["A learned potential took the relaxation's first steps, and DFT finished it. No distortion of lower symmetry was looked for, except any that an order of spins or orbitals brings, so the crystal may be unstable against one.", "The values with spin–orbit coupling rest on a further run, with no atom moved. All the others leave it out. In our tests on six compounds, our DFT code and VASP differed by 0.01 eV per atom on average in the coupling's effect on the formation energy.", "The hull is built from a list of measured and predicted phases of these elements, in the same method. Most of those were relaxed by a learned potential and then loosely by DFT, which in a few left the potential's cell as it was.", "In our tests the cohesive energies of 22 transition metals missed by 0.4 eV per atom on average, and a compound carries its elements' errors in proportion.", "The states at the Fermi level are averaged over about 0.1 eV.", "A label such as Te1 counts that element's sites, in the structure's order.", "The formation energy is relative to fcc Pt and trigonal Te."], "caution": "Some of these results are doubtful; see the notes after them.", "structure": {"cell": {"a": 4.025, "b": 14.781, "c": 6.042}, "sites": [["Pt", "2a", 0, 0, 0], ["Te", "2d", 0, 0, 0.5], ["Te", "4i", 0, 0.3802, 0], ["Te", "4j", 0, 0.35, 0.5]], "relaxed_in": "r²SCAN+rVV10", "before_relaxation": {"source": "a calculated one from the Alexandria database", "space_group": "Cmmm", "cell": {"a": 4.09, "b": 15.328, "c": 6.102}, "sites": [["Pt", "2a", 0, 0, 0], ["Te", "2d", 0, 0, 0.5], ["Te", "4i", 0, 0.3846, 0], ["Te", "4j", 0, 0.3561, 0.5]]}}, "values": {"formation_energy_eV_per_atom": -0.133, "energy_above_hull_meV_per_atom": 80, "cohesive_energy_eV_per_atom": 3.24, "band_gap_eV": 0.0, "states_at_fermi_level_per_eV_per_atom": 0.24, "unenhanced_sommerfeld_coefficient_mJ_per_K2_per_mol_of_atoms": 0.57, "density_g_per_cm3": 7.7, "volume_Å3_per_atom": 29.96, "magnetic_order": "none", "formation_energy_with_spin_orbit_eV_per_atom": -0.113, "band_gap_with_spin_orbit_eV": 0.0, "states_at_fermi_level_with_spin_orbit_per_eV_per_atom": 0.27, "dimensions_of_bonding": 2, "is_polar": false, "nearest_neighbours_Å": {"Pt–Te": 2.68, "Te–Te": 2.99}, "neighbours": {"Pt": "6 Te (4 at 2.68 and 2 at 3.02 Å)", "Te1": "4 Te at 2.99 Å and 2 Pt at 3.02 Å", "Te2": "2 Pt at 2.68 Å (97° apart) and 2 Te at 3.05 Å", "Te3": "4 Te (2 at 2.99 and 2 at 3.05 Å)"}, "lowest_mixture_of_other_formulas": [{"formula": "PtTe2", "space_group": "P-3m1", "share_of_atoms": 0.5, "formation_energy_eV_per_atom": -0.427, "structure_is_from": "the Materials Project"}, {"formula": "Te", "share_of_atoms": 0.5}], "energy_above_that_mixture_meV_per_atom": 80}, "notes_on_the_results": {"notes": ["In a separate calculation of its elastic constants at 0 K, a strain lowered the structure's energy, so it came out mechanically unstable. These values are for it undistorted.", "Through its 6 Te, Pt shares edges with 2 Pt, and corners with 2 Pt (Pt–Te–Pt 180°).", "The strongest bonds, judged by their lengths, form layers, and the shortest contact between those is Te–Te at 3.58 Å.", "Another structure of this formula, one from Alexandria in space group P2/m, lies 42 meV per atom below the crystal. That structure has a formation energy of −0.175 eV per atom and 29.1 Å³ per atom, and is listed with 6 atoms in its primitive cell. On its own mesh of k-points, that structure's gap is zero in r²SCAN+rVV10.", "No lower state came from starting with parallel spins.", "Its electrons could fill whole bands, but these overlap the next by at least 1.41 eV."]}, "run_times": {"relaxation_and_ground_state": ["The learned potential PET-MAD, first guess at the structure, which DFT may not use (6 atoms): 16 s on 4 vCPUs (AMD EPYC).", "Our DFT code, r²SCAN+rVV10 single point, 4 runs (6 atoms): from 9 s (200 k-points, light settings) to 15 s (200 k-points, spin-polarised, light settings) on 4 vCPUs (AMD EPYC), summing to 48 s.", "Our DFT code, r²SCAN+rVV10 relaxation, 2 runs (6 atoms): 14 s (200 k-points, 10 steps) and 22 s (480 k-points, 8 steps) on 16 vCPUs (AMD EPYC).", "Our DFT code, r²SCAN+rVV10 single point with band energies (6 atoms, 240 k-points, bands at 244 k-points): 11 s on 16 vCPUs (AMD EPYC).", "Our DFT code, r²SCAN+rVV10 single point with density of states (6 atoms, 135 k-points, 1,080-point k-mesh for the density of states): 6 s on 16 vCPUs (AMD EPYC).", "Our DFT code, r²SCAN+rVV10+SOC single point with density of states (6 atoms, 135 k-points, 1,080-point k-mesh for the density of states): 20 s on 16 vCPUs (AMD EPYC).", "Together these used 24 vCPU-minutes."]}}